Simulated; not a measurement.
{"formula": "CsH3P2O7·H2O", "space_group": "P-1", "property": "refractive index and optical absorption", "method": {"name": "r²SCAN by independent particles, moved to HSE06's gap, without excitons, local fields, phonons or spin–orbit coupling", "program": "dft", "known_error": "In our tests on 54 crystals with direct gaps over 1.2 eV, it missed the refractive index measured below the gap by 3% on average, while Abbe numbers were about a quarter too high, and absorption near the edge was often only half the measured."}, "notes": ["The onsets share the error of HSE06's gap. In our tests on 19 crystals other than halides to which it gave over 6 eV, HSE06 missed the measured gap, mostly an edge of absorption, by 0.65 eV on average, and was usually too narrow.", "The remaining notes are on the crystal's structure and ground state.", "The gap in r²SCAN is typically 20 to 30% too narrow, by our tests."], "caution": "The crystal's structure or ground state is in some doubt; see the notes after the results.", "values": {"refractive_index_at_long_wavelengths": 1.52, "electronic_permittivity": 2.3, "refractive_index_at_589_nm": 1.52, "refractive_index_at_589_nm_by_polarisation": {"at 39° from a": 1.5, "at 33° from b": 1.53, "at 50° from c": 1.54}, "birefringence_at_long_wavelengths": 0.035, "birefringence_at_589_nm": 0.036, "abbe_number": 86, "onset_of_direct_absorption_at_1_per_μm_eV": 8.2, "onset_above_band_gap_eV": 0.56, "onset_of_direct_absorption_at_10_per_μm_eV": 9.47, "direct_absorption_at_589_nm_per_μm": 0, "efficiency_of_an_ideal_solar_cell_0.5_μm_thick_by_direct_absorption_percent": 0.0}, "structure": {"cell": {"a": 6.827, "b": 7.823, "c": 8.179, "alpha": 74.84, "beta": 69.09, "gamma": 88.64}, "sites": [["Cs", "2i", 0.1366, 0.3173, 0.1563], ["H", "2i", 0.1793, 0.7867, 0.1537], ["H", "2i", 0.2547, 0.0418, 0.5257], ["H", "2i", 0.2692, 0.5681, 0.4688], ["H", "2i", 0.3914, 0.7678, 0.8199], ["H", "2i", 0.4484, 0.6305, 0.7143], ["P", "2i", 0.2123, 0.2485, 0.6685], ["P", "2i", 0.3832, 0.8437, 0.2922], ["O", "2i", 0.024, 0.2974, 0.8067], ["O", "2i", 0.1657, 0.0627, 0.6469], ["O", "2i", 0.2404, 0.7002, 0.4613], ["O", "2i", 0.3086, 0.3813, 0.4857], ["O", "2i", 0.3274, 0.8459, 0.1247], ["O", "2i", 0.3531, 0.6464, 0.8294], ["O", "2i", 0.379, 0.0184, 0.3338], ["O", "2i", 0.3847, 0.2204, 0.7665]], "relaxed_in": "r²SCAN", "starting_structure": "a calculated one from the Materials Project"}, "ground_state": {"method": "r²SCAN", "program": "dft", "energy_above_hull_meV_per_atom": 20, "magnetic_order": "none"}, "notes_on_the_results": {"notes": ["Every transition is moved up by 1.24 eV, which makes the least direct gap 7.66 eV, as in HSE06. The band gap in HSE06 is 7.63 eV, and without phonons nothing is absorbed between the two.", "The transition across r²SCAN's least direct gap, at Γ, is weak: its Kane energy 2|p|²/m is 0.34 eV, as a mean over polarisations. That is summed over the 2 transitions within about 0.03 eV of the lowest. The first transition at that point whose mean Kane energy is 1 eV or more lies 1.44 eV higher.", "Direct absorption that is under 1 per μm, but can still matter in a thick piece, begins at the least direct gap of 7.66 eV.", "Some polarisation reaches 1 per μm at 7.82 eV, and at 8.61 eV all of them do, a spread of 0.79 eV. The first polarisation lies at 31° from a and the last at 46° from b, 80° apart.", "Up to 15 eV, the mean ε₂, smoothed by 0.1 eV, has a peak of 2.4 at 11.6 eV.", "The remaining notes are on the crystal's structure and ground state.", "The crystal lies 20 meV per atom above another structure of this formula, one from the Materials Project in space group P2_1/c."]}, "run_times": {"this_property": ["HSE06 single point with band energies (32 atoms, 18 k-points, bands at 7 k-points): 28 s on 16 vCPUs (AMD EPYC).", "r²SCAN single point with independent-particle optics (32 atoms, 48 k-points, 166 bands, k·p interpolation between the k-points): 56 s on 16 vCPUs (Intel Xeon).", "r²SCAN single point with independent-particle optics (32 atoms, 48 k-points, 1 k-point for the optics, 62 empty bands): 16 s on 16 vCPUs (AMD EPYC).", "Together these used 27 vCPU-minutes."]}}